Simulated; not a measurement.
{"film": "amorphous In₂O₃", "defect": "an oxygen vacancy", "method": "Plane-wave PAW DFT in VASP 6.6.1, with the potentials In_d, Ga_d_GW, Zn, O and H, at 450 eV, in a periodic amorphous cell of about 72 metal atoms, made self-consistent at the one k-point (¼, ¼, ¼). Each run begins with a rough one in PBEsol, which in a charged cell gives a BRMIX warning, as it starts from neutral atoms. Every run is a single point at a structure that r²SCAN relaxed in our DFT code, in a cell that a learned potential had quenched. A defect's structure is a minimum from a search about one site. It needn't be the lowest there, nor its charge the stable one. The cell has one defect for about 100 O, and a uniform background cancels any charge. Its O are matched to the perfect film's by the least movement, which also names any vacant site, and a distance from the defect is from the nearest of that site and its H. r²SCAN and LAK are meta-GGAs, and HSE06 is a screened hybrid. A quadrupole coupling, as NMR sees it, is C_Q = eQV_zz/h, where V_zz is the largest principal value in size of the electric field gradient at the nucleus, with the atoms at rest and no spin. η is that tensor's asymmetry, from 0 to 1, and near 1 the sign of C_Q means little. Q is 2.85783 for ²H, −25.58 for ¹⁷O, 772 for ¹¹⁵In, 107 for ⁷¹Ga and 122 for ⁶⁷Zn, in mb (Pyykkö, Mol. Phys. 116, 1328, 2018), the last good to 8%. The cores are frozen, so their polarisation is left out. The atoms described are any H, any hydroxyl's O, the nearest metal to any H on metal and, where electrons are trapped, the nearby metal or pair of metals whose spheres gain most s electrons in r²SCAN. Beside an H, those must also match the metals that hold the electrons in our DFT code. If that leaves no O or no metal, the most changed one is added, which is that within 4 Å whose 1s level the defect moves most, up or down. In, Ga and Zn count as bonded to O within 2.65, 2.35 and 2.5 Å, and to H within 2.45, 2.2 and 2.25, and H to O within 1.3.", "film's_making": "The film is modelled by 7 cubic, periodic and stoichiometric cells of 180 atoms, with no surface and no hydrogen of their own. A learned potential cooled each from a melt, at 30 K/ps from 1,900 to 700 K, at no pressure. Most compositions were cooled more slowly, but those like this one then tend to crystallise. 5 more of this film's cells were dropped for beginning to crystallise. r²SCAN relaxed the cells to zero pressure, though a cube keeps a shear stress of about 1 GPa, and aged them: it put a vacancy (neutral, and +2) or a proton at each O, or a hydride beside each metal atom, relaxed, undid that and relaxed again, and kept any form that was over 0.04 eV lower with no O–O or metal–metal bond. A wider search can still find lower ones. A sputtered or ALD film isn't made so, and its structure may differ.", "known_errors": "Against PySCF's r²SCAN with all electrons in 11 small molecules, the gradients at In, Ga and Zn were on average 10 to 12% too small with the usual potentials, and 2 to 4% with semicore ones, which free the next s and p shells. With either they were about 4% too small at O, and 3% too large at H. In four cells of amorphous InGaZnO₄, semicore potentials raised In's by 10%, Ga's by 9% and Zn's by 4%. No value here is corrected for that. In five defects' cells with the usual potentials, a cutoff of 600 eV or four k-points moved an element's in r²SCAN by under 1% on average. No larger cell was tried, and no second code has repeated a film.", "lab_check": "Against seven measured couplings of Zn, Ga and O in crystalline oxides and hydroxides, r²SCAN's median miss was 20%, which misses our bar of 15%, LAK's 20% and HSE06's 18%. r²SCAN's were 20 to 26% too small at three Ga, 43% at the one Zn, and up to 17% too large at three O. With semicore potentials, which we tried afterwards, its median miss was 18%. We found none at In or H, or in a film.", "series": "Quadrupole couplings: oxygen vacancies in amorphous In₂O₃", "cell": {"name": "cell 1, site 115", "atoms_with_no_defect": "In72 O108", "side_Å": 13.46, "film's_density_g/cm³": 6.77}, "charge": "+2", "metals_about_the_vacant_site_in_the_perfect_film": "In3", "atoms_within_4_Å_of_the_defect_or_described_below,_by_their_numbers_in_this_cell,_xyz_in_Å": "the vacant site: 0.00 0.00 0.00; In 6: 1.54 1.36 0.64; O 157: 0.64 1.95 -1.16; O 173: 1.95 -0.55 1.64; In 37: -0.64 0.85 -2.41; In 50: 0.83 -2.37 1.04; O 91: -0.76 -3.13 -0.08; O 78: 0.21 2.95 1.31; O 106: -1.31 -0.98 -2.91; O 146: -0.51 -2.06 2.59; O 126: -2.20 1.98 -1.70; In 38: -1.42 1.85 2.50; O 129: 2.48 -2.37 -0.29; O 147: 0.13 0.98 3.42; O 138: 3.49 1.05 -0.13; O 166: -2.60 2.42 0.87; In 67: -1.06 3.50 -0.44", "about_this_form": ["The perfect film here is a lower form of the cell, to which the search for this defect led.", "The film doesn't go back once this defect is undone, so its changes include a lasting rearrangement."], "nuclei": [{"nucleus": "¹⁷O of atom 173", "is": "the most changed O within 4 Å", "neighbours_(and_how_many_O_each_metal_has)": "In at 2.16 Å (5 O), In at 2.20 Å (5 O), In at 2.22 Å (5 O), In at 2.28 Å (6 O)", "from_the_defect_Å": 2.6, "in_the_perfect_film": "In at 2.08 Å (5 O), In at 2.20 Å (6 O), In at 2.29 Å (5 O), In at 2.33 Å (6 O)", "moved_from_there_Å": 0.82, "in_the_perfect_film_in_r²SCAN": {"C_Q_MHz": 3.05, "η": 0.33}, "C_Q_MHz": {"r²SCAN": 2.52, "LAK": -2.57, "HSE06": 2.55}, "η": {"r²SCAN": 0.94, "LAK": 0.93, "HSE06": 0.86}}, {"nucleus": "¹¹⁵In of atom 6", "is": "the most changed metal within 4 Å", "neighbours": "O at 2.09, 2.12, 2.14, 2.17 and 2.20 Å; nearest metal In at 3.09 Å", "from_the_defect_Å": 2.15, "in_the_perfect_film": "O at 2.07, 2.12, 2.15, 2.16 and 2.18 Å; nearest metal In at 3.19 Å", "moved_from_there_Å": 0.22, "in_the_perfect_film_in_r²SCAN": {"C_Q_MHz": 244, "η": 0.43}, "C_Q_MHz": {"r²SCAN": 308, "LAK": 303, "HSE06": 323}, "η": {"r²SCAN": 0.54, "LAK": 0.54, "HSE06": 0.55}}], "other_atoms_within_4_Å": {"columns": "the atom (and its neighbours), its distance from the defect in Å, C_Q in MHz in the perfect film in r²SCAN, the same here in r²SCAN, LAK and HSE06, and η here in r²SCAN", "rows": ["O 157 (In4) 2.35 -2.72 3.96 3.77 4.09 0.35", "In 37 (4 O, was 5 O) 2.64 -173 329 323 348 0.39", "In 50 (5 O) 2.72 -109 238 235 252 0.60", "O 91 (In3) 3.22 5.53 5.28 4.88 5.49 0.24", "O 78 (In4) 3.23 -2.41 -2.19 -2.17 2.24 0.98", "O 106 (In3) 3.34 4.16 4.48 4.12 4.76 0.67", "O 146 (In3) 3.35 4.19 4.74 4.33 5.04 0.46", "O 126 (In4) 3.41 2.46 -1.88 -1.69 -2.02 0.13", "In 38 (5 O) 3.42 -290 -301 -299 -320 0.50", "O 129 (In4) 3.44 -2.53 -2.85 -2.58 -3.04 0.27", "O 147 (In3) 3.56 4.82 4.85 4.44 5.16 0.68", "O 138 (In4) 3.65 -2.71 -2.44 -2.32 -2.53 0.40", "O 166 (In4) 3.65 -2.12 -2.54 -2.48 -2.56 0.81", "In 67 (7 O) 3.68 -92 38 39 40 0.80"]}, "run_times": ["r²SCAN ground state, with core levels and field gradients, in VASP, 2 runs (179 to 180 atoms): 645 to 730 s each on 16 vCPUs (AMD EPYC).", "LAK ground state, with core levels and field gradients, in VASP (179 atoms): 821 s on 16 vCPUs (AMD EPYC).", "HSE06 ground state, with core levels and field gradients, in VASP (179 atoms): 4,063 s on 16 vCPUs (AMD EPYC)."]}